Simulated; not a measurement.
{"property": "adsorption energy", "adsorbate": "HfCl4", "adsorbate_name": "hafnium tetrachloride", "adsorbate_formula": "Cl4Hf", "surface": "bare Au(111)", "series": ["Adsorption of the compounds MCl4 on bare Au(111), changing the central atom M", "Adsorption of HfCl4 on the close-packed faces of bare metals, changing the metal"], "definition": "The energy of the slab with one adsorbate, less those of the relaxed clean slab and the free adsorbate, so that a negative one means binding. It has no zero-point, thermal or spin–orbit term.", "method": "Plane-wave PAW DFT, with a dipole correction and Gaussian smearing of 0.2 eV, extrapolated to none. r²SCAN+rVV10 relaxed the slabs at a cutoff of 570 eV with a shifted 2×2 mesh, and their energies are single points with a shifted 4×4 mesh. rev-vdW-DF2 and vdW-DF2 each relaxed the lowest structure and its references again, with no search of its own (so a looser form may be lower in it) and with the slab scaled to its own lattice, at 510 eV (570 for vdW-DF2). The free adsorbate is in a box, at Γ with 0.01 eV of smearing. The DFT code's cutoffs are the middle of a smooth edge, and its single points have its search for lower electronic states. The slab's runs have no spin.", "slab": "The slab was cut from the bulk crystal, with 4 atomic layers. The lowest 2 are held at the bulk's places. Its cell has 64 Au, and one adsorbate on one side, which is 0.86 per nm².", "search": "The learned potential PET-MAD with D3 and another learned potential proposed poses from 208 starts and 48 further moves. DFT took a few steps in 10 trials, and went on to relax 4. The search was for the whole molecule, and didn't look for its reactions, whose products may lie much lower. Starts were put in contact, so a barrier may lie between the gas and a structure here.", "known_errors": "Against 16 measured energies of NH₃ and small organic molecules on Cu, Ag, Au and Pt, r²SCAN+rVV10 failed our check. It missed them by 0.22 eV on average (31% of their mean), always binding too strongly, and changes between like cases by 0.22 eV (42%). The other methods' errors in the energies were 11% in rev-vdW-DF2, 34% in vdW-DF2 and 55% in RPBE (4 cases). None of those adsorbates had Cl or Hf. Against the RPA on its own structures, on Cu, Ru, Mo and TiN, r²SCAN+rVV10 bound molecules more strongly by 0.42 eV on average (44%, in 38 cases), and atoms and radicals by 0.45 eV (12%, in 17). rev-vdW-DF2 did so by 21% and 13%. In 70 random cases, two searches that were at least as thorough as this one differed by over 0.05 eV in five (by up to 1.2 eV, or about 50%), and in a sixth only one of them found a minimum with the molecule whole. So a lower structure is missed in a few per cent or more. In 25 cases, 1.3 to 2 times the area moved the energy by 0.02 eV on average (1%), and 0.19 at most. On ten metallic faces two more held layers moved CO's and O's energies by 0.06 eV on average (2%), and by 0.13 at most.", "notes": ["The slab lacks the real face's herringbone reconstruction."], "adsorption_energy_eV": {"r²SCAN+rVV10": -0.73, "rev-vdW-DF2": -0.42, "vdW-DF2": -0.43}, "agreement": "The 3 functionals agree on the sign. They span 0.31 eV, or 42% of r²SCAN+rVV10's value.", "log10_of_the_desorption_rate_per_s": {"about": "Only an estimate, which takes the binding energy for the barrier. Its prefactor of 1e16 per second is assumed, and could be off by two or three powers of ten. Each 0.1 eV of error in the energy is about another, and r²SCAN+rVV10 mostly binds too strongly, so the true rate is probably higher, and may lie outside the range. A reaction may come first.", "150 °C": {"r²SCAN+rVV10": 7, "range_over_the_functionals": [7, 11]}, "300 °C": {"r²SCAN+rVV10": 10, "range_over_the_functionals": [10, 12]}}, "in_r²SCAN+rVV10": {"geometry": {"about": "A bond here is a distance within 0.4 Å of the sum of two covalent radii, or 0.3 Å with H.", "binding": "Its Hf is bonded to 2 Au of the surface; 2 of its Cl are each bonded to 1 Au of the surface.", "bonds_to_the_surface": {"adsorbate Hf (which had bonds to 4 Cl) to surface Au": {"ang": [2.82, 3.11], "bond_index_ICOBI": [0.41, 0.19]}, "adsorbate Cl (which had bonds to 1 Hf) to surface Au": {"ang": [2.64, 2.65], "bond_index_ICOBI": [0.12, 0.12]}}, "height_of_its_lowest_Cl_over_the_outermost_Au_ang": 2.61, "its_most_changed_bonds_free_and_adsorbed_ang": {"Hf–Cl": [[2.3, 2.463], [2.3, 2.46], [2.3, 2.329], [2.3, 2.314]]}, "largest_move_in_the_slab_but_for_H_ang": {"Au": 0.06}, "shortest_distance_to_its_periodic_images_ang": 7.72}, "parts_of_the_energy_eV": {"straining_the_slab": 0.04, "straining_the_adsorbate": 1.79, "joining_the_two_in_those_shapes": -2.56}, "rVV10's_term_within_the_whole_eV": -0.67, "bader_charges_e": {"net_on_the_adsorbate's_atoms": 0.03, "at_its_closest_bonds_before_and_after": {"adsorbate Hf (which had bonds to 4 Cl)": [2.39, 2.36], "adsorbate Cl (which had bonds to 1 Hf)": [-0.6, -0.58], "surface Au": [-0.03, -0.3]}}, "dipole_of_the_free_adsorbate_debye": 0.01, "work_function_clean_and_covered_eV": [5.26, 5.83], "d_band_centre_of_the_clean_site_from_the_fermi_level_eV": {"Au": -3.66}, "vibrations": {"about": "Harmonic and unscaled. The slab is fixed but for atoms bonded to the adsorbate (unless 6.5 or more times as heavy as their partner), so some modes are partly the slab's. The zero-point change is with all of it fixed. The adsorbed list has only modes with over 12% of their kinetic energy on the adsorbate. Modes against the surface are rough, and those under 100 cm⁻¹ aren't listed.", "free_per_cm": [398, 396, 396, 383, 103, 103, 103, 103, 103], "adsorbed_per_cm": [373, 359, 270, 263, 180, 177, 140, 118, 101, 100], "change_of_zero_point_energy_on_adsorption_eV": 0.0}, "other_relaxed_structures": [{"binding": "Its Hf is bonded to 1 Au of the surface.", "closest_bonds": ["adsorbate Hf (which had bonds to 4 Cl) to surface Au, 3.07 Å"], "energy_from_the_same_zero_eV": -0.7}, {"binding": "Its Hf is bonded to 1 Au of the surface; 2 of its Cl are each bonded to 1 Au of the surface.", "closest_bonds": ["adsorbate Hf (which had bonds to 4 Cl) to surface Au, 2.77 Å", "adsorbate Cl (which had bonds to 1 Hf) to surface Au, 2.69 Å"], "energy_from_the_same_zero_eV": -0.68}, {"binding": "No atom of it is within bonding distance of the surface, and it has no ordinary hydrogen bond.", "energy_from_the_same_zero_eV": -0.67}], "structure": {"about": "In Å, from the slab's nearest atom, with z along the outward normal.", "cell_ang": [[11.597, 0.0, 0.0], [-5.799, 10.044, 0.0], [0.0, 0.0, 28.0]], "adsorbate": ["Hf 2.08 -1.54 2.64", "Cl 3.18 0.34 3.47", "Cl -0.07 -0.35 2.62", "Cl 4.18 -2.82 2.62", "Cl 1.24 -2.98 4.24"], "nearest_atoms_of_the_slab": ["Au 0.00 0.00 0.00", "Au 4.42 -2.54 0.00", "Au 1.49 -2.57 0.08", "Au 2.94 -0.04 0.05", "Au 2.91 -5.09 -0.01", "Au -1.43 -2.57 -0.01", "Au 5.86 -5.08 -0.01", "Au -2.90 -0.04 -0.01", "Au 7.31 -2.56 0.00", "Au -1.43 2.50 -0.01"]}}, "as_the_other_functionals_relaxed_it": {"rev-vdW-DF2": {"lattice_longer_by_percent": 0.8, "bond_from_its_Hf_to_Au_ang": 2.87}, "vdW-DF2": {"lattice_longer_by_percent": 6.2, "binding": "No atom of it is within bonding distance of the surface, and it has no ordinary hydrogen bond.", "distance_from_its_Cl_to_Au_ang": 3.57}}, "orbital_levels_from_the_vacuum_eV": {"about": "An empty level within 1.2 eV of the vacuum is left out.", "r²SCAN+rVV10": {"free_adsorbate": {"highest_filled": -8.66, "lowest_empty": -2.77}}}, "runs_below": "They are those on the slab with its adsorbate, and any that ran out of memory. The references' had like inputs, and are left out with their warnings. The first steps were stopped after six on purpose, which the DFT code can call a failure.", "run_times": ["relaxations with a learned potential, and not DFT (69 atoms): 10 s on one shared H100.", "search for poses with the learned potential PET-MAD-S 1.6.0 and D3 (69 atoms): 911 s on 16 vCPUs (AMD EPYC).", "r²SCAN+rVV10 first steps from several poses in the DFT code, 3 runs (69 atoms): 596 to 1,102 s each on 8 vCPUs (AMD EPYC).", "r²SCAN+rVV10 relaxation, 2 runs (69 atoms): 125 to 223 s each on 8 vCPUs (AMD EPYC).", "r²SCAN+rVV10 forces at displaced structures, for vibrations, in the DFT code, 2 runs (69 atoms): 3,889 to 4,593 s each on 8 vCPUs (AMD EPYC).", "r²SCAN+rVV10 single point, 5 runs (69 atoms): 318 to 831 s each on 16 vCPUs (AMD EPYC).", "rev-vdW-DF2 relaxation (69 atoms): 252 s on 8 vCPUs (AMD EPYC).", "rev-vdW-DF2 single point (69 atoms): 117 s on 16 vCPUs (AMD EPYC).", "vdW-DF2 relaxation (69 atoms): 1,427 s on 8 vCPUs (AMD EPYC).", "vdW-DF2 single point (69 atoms): 110 s on 16 vCPUs (AMD EPYC)."]}